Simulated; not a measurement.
{"formula": "Ga5As3S3", "space_group": "Pmm2", "property": "infrared spectrum", "method": {"name": "r²SCAN, from the harmonic vibrations at Γ and the Born charges", "program": "dft", "known_error": "In our tests of r²SCAN on 200 measured infrared and Raman lines of 41 crystals, half of the frequencies were within 1.6% and nine in ten within 7%, soft ones worst, but no intensity was compared with a measurement."}, "notes": ["By symmetry, the optical modes are 4A2, seen in Raman spectra alone; and 10A1 + 6B1 + 10B2, seen in both Raman and infrared spectra.", "Only a few kinds of bond are examined in naming a mode's motion, so it may also stretch others.", "The lines are at their harmonic, transverse frequencies. Stability away from Γ wasn't calculated. Intensities are areas, averaged over directions and for a mole of the formula as it's written. A relative one has the largest as 100, and is null where symmetry forbids the line. Brackets give the direction of the field that is absorbed. Only the main shares of the kinetic energy are given.", "The remaining notes are on the crystal's structure and ground state.", "The gap in r²SCAN is typically 20 to 30% too narrow, by our tests."], "caution": "Some of these results are doubtful; see the notes after them.", "structure": {"cell": {"a": 3.884, "b": 11.606, "c": 5.577}, "sites": [["Ga", "1a", 0, 0, 0], ["Ga", "2g", 0, 0.3454, 0.0274], ["Ga", "2h", 0.5, 0.1748, 0.5042], ["As", "1c", 0.5, 0, 0.2597], ["As", "2g", 0, 0.1767, 0.7627], ["S", "1b", 0, 0.5, 0.7964], ["S", "2h", 0.5, 0.3401, 0.2738]], "relaxed_in": "r²SCAN", "starting_structure": "a calculated one, made by putting other elements into a structure from the Materials Project or the Crystallography Open Database and relaxing it with the learned potential PET-OMat"}, "values": {"infrared_active_lines": 26, "strongest_line_cm-1": 411, "its_intensity_km_per_mol": 536, "total_intensity_km_per_mol": 3192, "highest_polar_longitudinal_frequency_cm-1": 432, "lines": [{"frequency_cm-1": 52, "symmetry": "A2", "relative_intensity": null, "raman_active": true, "kinetic_energy": "Ga 60%, As 27%"}, {"frequency_cm-1": 67, "symmetry": "B2 (∥ b)", "relative_intensity": 0, "raman_active": true, "kinetic_energy": "Ga 58%, As 23%, S 19%"}, {"frequency_cm-1": 70, "symmetry": "B1 (∥ a)", "relative_intensity": 0, "raman_active": true, "kinetic_energy": "Ga 50%, S 27%, As 23%"}, {"frequency_cm-1": 83, "symmetry": "B1 (∥ a)", "relative_intensity": 0, "raman_active": true, "kinetic_energy": "Ga 53%, As 37%"}, {"frequency_cm-1": 87, "symmetry": "B1 (∥ a)", "relative_intensity": 11, "raman_active": true, "kinetic_energy": "S 69%, Ga 30%"}, {"frequency_cm-1": 88, "symmetry": "A2", "relative_intensity": null, "raman_active": true, "kinetic_energy": "Ga 72%, As 20%"}, {"frequency_cm-1": 91, "symmetry": "B2 (∥ b)", "relative_intensity": 1, "raman_active": true, "kinetic_energy": "Ga 64%, As 29%"}, {"frequency_cm-1": 96, "symmetry": "A1 (∥ c)", "relative_intensity": 1, "raman_active": true, "kinetic_energy": "Ga 63%, As 21%, S 16%"}, {"frequency_cm-1": 120, "symmetry": "A1 (∥ c)", "relative_intensity": 0, "raman_active": true, "kinetic_energy": "Ga 51%, S 27%, As 23%"}, {"frequency_cm-1": 130, "symmetry": "B2 (∥ b)", "relative_intensity": 2, "raman_active": true, "kinetic_energy": "Ga 65%, As 18%, S 16%"}, {"frequency_cm-1": 148, "symmetry": "A1 (∥ c)", "relative_intensity": 8, "raman_active": true, "kinetic_energy": "Ga 64%, S 26%"}, {"frequency_cm-1": 161, "symmetry": "B2 (∥ b)", "relative_intensity": 0, "raman_active": true, "kinetic_energy": "Ga 48%, S 35%, As 16%"}, {"frequency_cm-1": 198, "symmetry": "A1 (∥ c)", "relative_intensity": 2, "raman_active": true, "kinetic_energy": "As 50%, S 36%"}, {"frequency_cm-1": 226, "symmetry": "A1 (∥ c)", "relative_intensity": 0, "raman_active": true, "kinetic_energy": "Ga 61%, As 37%"}, {"frequency_cm-1": 234, "symmetry": "B2 (∥ b)", "relative_intensity": 0, "raman_active": true, "kinetic_energy": "As 67%, Ga 23%"}, {"frequency_cm-1": 243, "symmetry": "B2 (∥ b)", "relative_intensity": 2, "raman_active": true, "kinetic_energy": "Ga 56%, S 28%, As 16%"}, {"frequency_cm-1": 252, "symmetry": "A1 (∥ c)", "relative_intensity": 0, "raman_active": true, "kinetic_energy": "Ga 41%, As 38%, S 22%"}, {"frequency_cm-1": 261, "symmetry": "B1 (∥ a)", "relative_intensity": 84, "raman_active": true, "kinetic_energy": "S 63%, Ga 26%", "motion": "stretches Ga–S"}, {"frequency_cm-1": 261, "symmetry": "A2", "relative_intensity": null, "raman_active": true, "kinetic_energy": "S 78%, Ga 20%", "motion": "stretches Ga–S"}, {"frequency_cm-1": 264, "symmetry": "B1 (∥ a)", "relative_intensity": 30, "raman_active": true, "kinetic_energy": "As 45%, Ga 39%, S 16%"}, {"frequency_cm-1": 267, "symmetry": "A1 (∥ c)", "relative_intensity": 95, "raman_active": true, "kinetic_energy": "Ga 50%, As 46%"}, {"frequency_cm-1": 271, "symmetry": "A2", "relative_intensity": null, "raman_active": true, "kinetic_energy": "As 50%, Ga 49%"}, {"frequency_cm-1": 271, "symmetry": "B2 (∥ b)", "relative_intensity": 22, "raman_active": true, "kinetic_energy": "As 46%, Ga 43%"}, {"frequency_cm-1": 276, "symmetry": "B1 (∥ a)", "relative_intensity": 78, "raman_active": true, "kinetic_energy": "Ga 51%, As 49%"}, {"frequency_cm-1": 278, "symmetry": "B2 (∥ b)", "relative_intensity": 60, "raman_active": true, "kinetic_energy": "As 50%, Ga 48%"}, {"frequency_cm-1": 280, "symmetry": "A1 (∥ c)", "relative_intensity": 2, "raman_active": true, "kinetic_energy": "Ga 46%, As 40%"}, {"frequency_cm-1": 334, "symmetry": "B2 (∥ b)", "relative_intensity": 44, "raman_active": true, "kinetic_energy": "S 80%, Ga 18%", "motion": "stretches Ga–S"}, {"frequency_cm-1": 351, "symmetry": "A1 (∥ c)", "relative_intensity": 34, "raman_active": true, "kinetic_energy": "S 82%, Ga 18%", "motion": "stretches Ga–S"}, {"frequency_cm-1": 366, "symmetry": "A1 (∥ c)", "relative_intensity": 18, "raman_active": true, "kinetic_energy": "S 58%, Ga 41%", "motion": "stretches Ga–S"}, {"frequency_cm-1": 411, "symmetry": "B2 (∥ b)", "relative_intensity": 100, "raman_active": true, "kinetic_energy": "S 76%, Ga 24%", "motion": "stretches Ga–S"}]}, "ground_state": {"method": "r²SCAN", "program": "dft", "energy_above_hull_meV_per_atom": 20, "magnetic_order": "none"}, "notes_on_the_results": {"notes": ["The second strongest line, at 267 cm⁻¹, is 95% as strong as the strongest, so a small error could make them change places.", "The Born charges, as means over directions and each element's atoms, are 2.37 for Ga, −1.75 for As and −2.20 for S. A line's dipole needn't follow from the mean Born charges, since their principal values run from 1.52 to 3.43 for Ga, from −1.98 to −1.36 for As and from −3.85 to −1.01 for S."]}, "run_times": {"this_property": ["r²SCAN DFPT Γ-point phonons, permittivity and Born charges with their ground state (11 atoms, 100 k-points, further k-points of its own for the field's response): 2.2 min on 16 vCPUs (Intel Xeon)."]}}